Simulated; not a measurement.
{"subject": "Diffusion of Ga along the coincidence interface of Cu(111) with Ru(0001)", "series": ["Solutes and the host's own atoms diffusing along the coincidence interface of Cu(111) with Ru(0001), in which the moving element changes", "Diffusion of Ga along interfaces of Cu (fcc), in which the liner or cap changes"], "method": "Plane-wave PAW r²SCAN, at a cutoff of 450 eV, with no spin–orbit coupling, zero-point energy, tunnelling or entropy. The periodic cell has 417 sites and one defect, 15.8 Å from its images. Its size is fixed, as are the atoms at its second interface, 14.7 Å away through the Cu and 8.7 Å on the other side. The perfect crystal's cell has 108 sites, and meshes that are about as dense. A learned potential proposed the defect's forms and the hops between them, some of several atoms at once, from 4.5 Å into the Cu, where heights are negative, to 1.0 Å beyond the interface. The guest wasn't tried on the sites of the Ru or inside that, where it may lie lower. An optimiser of ours then relaxed on r²SCAN's forces the forms that might be lowest, and the forms and saddles of the lowest routes, aiming at 0.03 eV/Å, on 2 k-points and with a Gaussian smearing of 0.25 eV. Those runs had no spin. It passed by those of the host's hops that the potential, corrected by the case's DFT results, put about 0.3 eV or more under their route's top. Hops in which atoms pass from site to site in a ring round the cell were left out. Each relaxed hop was traced from end to end, in steps that move no atom by more than about 1 Å, so a short one may have no points but its ends and its top. No frequencies were calculated. Each energy is a single point on 12 k-points, with a search for lower electronic states, extrapolated from a smearing of 0.15 eV. There the program solves a few k-points and interpolates to the rest, and the search's trials take a coarser mesh. The other methods are such single points on r²SCAN's deciding structures, on 12 k-points, scaled to their own volume of Cu: PBEsol (360 eV, lengths × 0.9964) and RPBE (360 eV, lengths × 1.0269). Lengths, charges and moments are r²SCAN's. A route is a chain of hops that carries Ga on without end, at least partly along the named direction, and its migration barrier is its highest point over that defect's lowest form. A guest and its vacancy or extra atom travel together, within about half the cell's width, so routes on which they part are left out. Each activation energy counts from the lowest state in its own cell, so where the interface binds the mover it can have a higher one than the crystal and still carry more. An activation energy adds the cost of forming that defect from the lowest state of Ga in the same cell, with the host's atoms taken from or given to the perfect crystal.", "known_errors": "In random cases without a gap, a second search, twice as hard and on another potential, changed the easiest direction's value by 0.03 eV on average (2% of the mean value), and by over 0.1 eV in 4 of 32, and the other direction's by 0.02 eV on average (1% of the mean value), and by over 0.1 eV in 3 of 32. In tests, mostly of metals' grain boundaries, a new search in a cell of about twice the area changed the easiest direction's value by 0.15 eV on average (8% of the mean value), and by over 0.1 eV in 7 of 12, and the other direction's by 0.13 eV on average (6% of the mean value), and by over 0.1 eV in 3 of 11. One ordered boundary or interface at 0 K isn't a real one, which is more disordered and has many routes.", "lab_check": "This sort missed its lab check, of activation energies along wires' interfaces. Differences between liners or caps were off by 0.39 eV, or 128% of their measured size. Real liners and caps are often amorphous, and ours are crystals.", "clean_interface": {"method": "r²SCAN", "surface_cells_of_wire_and_partner": [13, 12], "angle_between_their_shortest_lattice_vectors_deg": 16.1, "wire_strain_percent": 0, "partner_principal_strains_percent": [-2.7, -2.7], "wire_thickness_A": 14.7, "partner_thickness_A": 8.7, "wire_atoms_in_a_full_layer": 13, "wire_atoms_added_at_the_interface": 0, "wires_outer_layers": [{"atoms": 13, "spacing_from_the_partners_first_layer_A": 2.29}], "pairs_across_the_interface": {"Cu-Ru": {"shortest_A": 2.47, "within_3.34_A": {"pairs_per_nm2": 58.4, "mean_A": 2.85}}}, "work_of_separation_J_m2": 3.27, "work_of_parting_one_layer_within_the_wire_J_m2": 3.22, "found_by": "learned potentials' searches over translations and the number of the wire's atoms, with the lowest forms relaxed in r²SCAN. The orientation and termination were chosen, and the interface was kept sharp."}, "doubts": ["This cell has three times the area of our usual one for this interface, in which a defect can join its own image, so other movers' values in that one aren't strictly comparable."], "in_the_perfect_crystal": [{"defect": "Ga on a site", "searched": {"PET-MAD": {"starts": 5, "forms": 1}, "r²SCAN": {"forms": 1}}, "forms": [{"form": "A", "Ga": {"neighbours_A": {"Cu": [2.55, 2.55, 2.55, 2.55, 2.55, 2.55, 2.55, 2.55, 2.55, 2.55, 2.55, 2.55]}, "next_atom_beyond_those_A": 3.59, "Voronoi_volume_A3": 11.7, "from_the_nearest_Cu_site_A": 0.0, "Bader_charge_e": 0.27}, "over_the_lowest_form_eV": {"r²SCAN": 0.0}}], "lowest_form_over_the_lowest_state_of_Ga_here_eV": {"r²SCAN": 0.0, "PBEsol": 0.0, "RPBE": 0.0}}, {"defect": "Ga in place of Cu, with one Cu vacancy", "searched": {"PET-MAD": {"starts": 20, "forms": 8, "paths": 22}, "r²SCAN": {"forms": 4, "paths": 2, "further_tops_looked_at": 4}}, "forms": [{"form": "A", "Ga": {"neighbours_A": {"Cu": [2.5, 2.5, 2.5, 2.5, 2.54, 2.54, 2.58, 2.58, 2.58, 2.58, 2.61]}, "next_atom_beyond_those_A": 3.5, "Voronoi_volume_A3": 12.6, "from_the_nearest_Cu_site_A": 0.08, "Bader_charge_e": 0.27}, "emptiest_Cu_site_before_it_was_emptied": {"neighbours_A": {"Cu": [2.53, 2.53, 2.53, 2.53, 2.53, 2.53, 2.53, 2.53, 2.53, 2.53, 2.53, 2.53]}, "next_atom_beyond_those_A": 3.58, "Voronoi_volume_A3": 11.4}, "nearest_atom_to_that_site_now_A": 2.45, "Ga_to_that_A": 2.45, "over_the_lowest_form_eV": {"r²SCAN": 0.0}}, {"form": "B", "Ga": {"neighbours_A": {"Cu": [2.54, 2.55, 2.55, 2.55, 2.55, 2.55, 2.55, 2.55, 2.55, 2.55, 2.56, 2.56]}, "next_atom_beyond_those_A": 3.57, "Voronoi_volume_A3": 11.7, "from_the_nearest_Cu_site_A": 0.02, "Bader_charge_e": 0.27}, "emptiest_Cu_site_before_it_was_emptied": {"neighbours_A": {"Cu": [2.53, 2.53, 2.53, 2.53, 2.53, 2.53, 2.53, 2.53, 2.53, 2.53, 2.53, 2.53]}, "next_atom_beyond_those_A": 3.58, "Voronoi_volume_A3": 11.4}, "nearest_atom_to_that_site_now_A": 2.48, "Ga_to_that_A": 4.37, "over_the_lowest_form_eV": {"r²SCAN": 0.13}}], "lowest_form_over_the_lowest_state_of_Ga_here_eV": {"r²SCAN": 1.04, "PBEsol": 1.13, "RPBE": 0.9}, "main_hops": [{"hop": 1, "between_forms": ["A", "A"], "atoms_that_move_A": [["Ga", 2.37]], "Ga_at_the_top": {"neighbours_A": {"Cu": [2.34, 2.34, 2.34, 2.34, 2.74, 2.74, 2.75, 2.75]}, "next_atom_beyond_those_A": 3.32, "Voronoi_volume_A3": 14.6, "Bader_charge_e": 0.36}, "top_over_its_two_ends_eV": {"r²SCAN": [0.57, 0.57]}, "top_over_the_lowest_form_eV": {"r²SCAN": 0.57}}, {"hop": 2, "between_forms": ["A", "B"], "atoms_that_move_A": [["Cu", 2.46]], "Cu_at_the_top": {"neighbours_A": {"Cu": [2.33, 2.34, 2.34, 2.34, 2.71, 2.72, 2.72, 2.74]}, "next_atom_beyond_those_A": 3.26, "Voronoi_volume_A3": 14.4, "Bader_charge_e": 0.08}, "top_over_its_two_ends_eV": {"r²SCAN": [0.83, 0.71]}, "top_over_the_lowest_form_eV": {"r²SCAN": 0.83}}], "lowest_route_in_any_direction": {"hops_in_a_repeat": 7, "repeat_A": 2.53, "highest_hop": 2, "migration_barrier_eV": {"r²SCAN": 0.83, "PBEsol": 0.84, "RPBE": 0.71}}}, {"defect": "Ga as an interstitial, or on a site beside an interstitial Cu atom", "not_calculated": "The learned potential put this defect's forms, and any routes that it found, over 1 eV above another's."}], "at_the_interface": [{"defect": "Ga on a site", "searched": {"PET-MAD": {"starts": 26, "forms": 10}, "r²SCAN": {"forms": 6}}, "forms": [{"form": "A", "Ga": {"height_A": -1.08, "neighbours_A": {"Cu": [2.42, 2.45, 2.54, 2.54, 2.6, 2.61, 2.62, 2.64, 2.68], "Ru": [2.54, 2.65]}, "next_atom_beyond_those_A": 3.17, "Voronoi_volume_A3": 12.4, "from_the_nearest_Cu_site_A": 0.05, "Bader_charge_e": 0.31}, "over_the_lowest_form_eV": {"r²SCAN": 0.0}}, {"form": "B", "Ga": {"height_A": -1.04, "neighbours_A": {"Cu": [2.5, 2.5, 2.5, 2.59, 2.6, 2.6, 2.61, 2.62, 2.62], "Ru": [2.65, 2.66, 2.66]}, "next_atom_beyond_those_A": 3.67, "Voronoi_volume_A3": 12.3, "from_the_nearest_Cu_site_A": 0.04, "Bader_charge_e": 0.29}, "over_the_lowest_form_eV": {"r²SCAN": 0.02}}, {"form": "C", "Ga": {"height_A": -1.11, "neighbours_A": {"Cu": [2.45, 2.48, 2.49, 2.52, 2.56, 2.64, 2.64, 2.66, 2.67], "Ru": [2.48, 2.81, 3.04]}, "next_atom_beyond_those_A": 3.42, "Voronoi_volume_A3": 12.4, "from_the_nearest_Cu_site_A": 0.04, "Bader_charge_e": 0.31}, "over_the_lowest_form_eV": {"r²SCAN": 0.04}}], "lowest_form_over_the_lowest_state_of_Ga_here_eV": {"r²SCAN": 0.0, "PBEsol": 0.0, "RPBE": 0.0}}, {"defect": "Ga in place of Cu, with one Cu vacancy", "searched": {"PET-MAD": {"starts": 280, "forms": 249, "paths": 289}, "r²SCAN": {"forms": 16, "paths": 11, "further_tops_looked_at": 6}}, "forms": [{"form": "A", "Ga": {"height_A": -1.07, "neighbours_A": {"Cu": [2.45, 2.5, 2.5, 2.53, 2.61, 2.62, 2.67, 2.71], "Ru": [2.5, 2.72, 2.96]}, "next_atom_beyond_those_A": 3.39, "Voronoi_volume_A3": 13.5, "from_the_nearest_Cu_site_A": 0.17, "Bader_charge_e": 0.32}, "emptiest_Cu_site_before_it_was_emptied": {"height_A": -1.24, "neighbours_A": {"Cu": [2.44, 2.46, 2.49, 2.51, 2.51, 2.51, 2.53, 2.59, 2.6], "Ru": [2.47]}, "next_atom_beyond_those_A": 3.17, "Voronoi_volume_A3": 12.2}, "nearest_atom_to_that_site_now_A": 2.32, "Ga_to_that_A": 2.34, "over_the_lowest_form_eV": {"r²SCAN": 0.0}}, {"form": "B", "Ga": {"height_A": -1.09, "neighbours_A": {"Cu": [2.44, 2.44, 2.48, 2.51, 2.56, 2.62, 2.69, 2.74], "Ru": [2.51, 2.66]}, "next_atom_beyond_those_A": 3.15, "Voronoi_volume_A3": 13.3, "from_the_nearest_Cu_site_A": 0.05, "Bader_charge_e": 0.3}, "emptiest_Cu_site_before_it_was_emptied": {"height_A": -1.24, "neighbours_A": {"Cu": [2.44, 2.46, 2.49, 2.51, 2.51, 2.51, 2.53, 2.59, 2.6], "Ru": [2.47]}, "next_atom_beyond_those_A": 3.17, "Voronoi_volume_A3": 12.2}, "nearest_atom_to_that_site_now_A": 2.3, "Ga_to_that_A": 2.55, "over_the_lowest_form_eV": {"r²SCAN": 0.03}}, {"form": "C", "Ga": {"height_A": -1.16, "neighbours_A": {"Cu": [2.42, 2.44, 2.48, 2.51, 2.53, 2.69, 2.78, 2.78], "Ru": [2.45, 2.93]}, "next_atom_beyond_those_A": 3.06, "Voronoi_volume_A3": 13.6, "from_the_nearest_Cu_site_A": 0.27, "Bader_charge_e": 0.31}, "emptiest_Cu_site_before_it_was_emptied": {"height_A": -1.24, "neighbours_A": {"Cu": [2.44, 2.46, 2.49, 2.51, 2.51, 2.51, 2.53, 2.59, 2.6], "Ru": [2.47]}, "next_atom_beyond_those_A": 3.17, "Voronoi_volume_A3": 12.2}, "nearest_atom_to_that_site_now_A": 2.22, "Ga_to_that_A": 2.42, "over_the_lowest_form_eV": {"r²SCAN": 0.1}}, {"form": "D", "Ga": {"height_A": -1.07, "neighbours_A": {"Cu": [2.46, 2.49, 2.51, 2.58, 2.59, 2.59, 2.62, 2.65], "Ru": [2.52, 2.74, 2.91]}, "next_atom_beyond_those_A": 3.54, "Voronoi_volume_A3": 13.3, "from_the_nearest_Cu_site_A": 0.09, "Bader_charge_e": 0.3}, "emptiest_Cu_site_before_it_was_emptied": {"height_A": -1.12, "neighbours_A": {"Cu": [2.41, 2.44, 2.5, 2.53, 2.55, 2.57, 2.59, 2.6, 2.63], "Ru": [2.56, 2.68]}, "next_atom_beyond_those_A": 3.18, "Voronoi_volume_A3": 12.2}, "nearest_atom_to_that_site_now_A": 2.25, "Ga_to_that_A": 2.47, "over_the_lowest_form_eV": {"r²SCAN": 0.4}}, {"form": "E", "Ga": {"height_A": -1.07, "neighbours_A": {"Cu": [2.38, 2.52, 2.54, 2.55, 2.6, 2.6, 2.62, 2.67], "Ru": [2.54, 2.72, 2.83]}, "next_atom_beyond_those_A": 3.58, "Voronoi_volume_A3": 13.2, "from_the_nearest_Cu_site_A": 0.04, "Bader_charge_e": 0.3}, "emptiest_Cu_site_before_it_was_emptied": {"height_A": -1.1, "neighbours_A": {"Cu": [2.41, 2.49, 2.53, 2.54, 2.57, 2.57, 2.57, 2.58, 2.61], "Ru": [2.56, 2.76, 2.87]}, "next_atom_beyond_those_A": 3.53, "Voronoi_volume_A3": 12.2}, "nearest_atom_to_that_site_now_A": 2.18, "Ga_to_that_A": 2.58, "over_the_lowest_form_eV": {"r²SCAN": 0.44}}, {"form": "F", "Ga": {"height_A": -1.08, "neighbours_A": {"Cu": [2.4, 2.46, 2.5, 2.55, 2.59, 2.63, 2.71, 2.74], "Ru": [2.55, 2.61]}, "next_atom_beyond_those_A": 3.19, "Voronoi_volume_A3": 13.4, "from_the_nearest_Cu_site_A": 0.08, "Bader_charge_e": 0.3}, "emptiest_Cu_site_before_it_was_emptied": {"height_A": -1.1, "neighbours_A": {"Cu": [2.41, 2.49, 2.53, 2.54, 2.57, 2.57, 2.57, 2.58, 2.61], "Ru": [2.56, 2.76, 2.87]}, "next_atom_beyond_those_A": 3.53, "Voronoi_volume_A3": 12.2}, "nearest_atom_to_that_site_now_A": 2.18, "Ga_to_that_A": 2.47, "over_the_lowest_form_eV": {"r²SCAN": 0.44}}, {"form": "G", "Ga": {"height_A": -1.06, "neighbours_A": {"Cu": [2.41, 2.55, 2.55, 2.56, 2.59, 2.62, 2.62, 2.65, 2.66], "Ru": [2.53, 2.76, 2.8]}, "next_atom_beyond_those_A": 3.57, "Voronoi_volume_A3": 12.5, "from_the_nearest_Cu_site_A": 0.09, "Bader_charge_e": 0.3}, "emptiest_Cu_site_before_it_was_emptied": {"height_A": -1.12, "neighbours_A": {"Cu": [2.41, 2.44, 2.5, 2.53, 2.55, 2.57, 2.59, 2.6, 2.63], "Ru": [2.56, 2.68]}, "next_atom_beyond_those_A": 3.18, "Voronoi_volume_A3": 12.2}, "nearest_atom_to_that_site_now_A": 2.23, "Ga_to_that_A": 4.27, "over_the_lowest_form_eV": {"r²SCAN": 0.51}}], "lowest_form_over_the_lowest_state_of_Ga_here_eV": {"r²SCAN": 0.68, "PBEsol": 0.77, "RPBE": 0.65}, "main_hops": [{"hop": 1, "between_forms": ["D", "one that isn't listed"], "atoms_that_move_A": [["Cu", 2.0]], "Cu_at_the_top": {"height_A": -1.07, "neighbours_A": {"Cu": [2.34, 2.41, 2.67, 2.72, 2.83], "Ga": [2.45], "Ru": [2.57, 2.62]}, "next_atom_beyond_those_A": 3.09, "Voronoi_volume_A3": 15.0, "Bader_charge_e": 0.05}, "top_over_the_lowest_form_eV": {"r²SCAN": 0.77}}, {"hop": 2, "between_forms": ["D", "F"], "atoms_that_move_A": [["Ga", 2.4]], "Ga_at_the_top": {"height_A": -1.08, "neighbours_A": {"Cu": [2.33, 2.43, 2.46, 2.59, 2.75, 2.97], "Ru": [2.45, 2.83]}, "next_atom_beyond_those_A": 3.1, "Voronoi_volume_A3": 15.2, "Bader_charge_e": 0.38}, "top_over_its_two_ends_eV": {"r²SCAN": [0.37, 0.33]}, "top_over_the_lowest_form_eV": {"r²SCAN": 0.77}}, {"hop": 3, "between_forms": ["E", "G"], "atoms_that_move_A": [["Cu", 1.99]], "Cu_at_the_top": {"height_A": -1.06, "neighbours_A": {"Cu": [2.35, 2.39, 2.46, 2.69, 2.73, 2.94], "Ru": [2.57, 2.6]}, "next_atom_beyond_those_A": 3.07, "Voronoi_volume_A3": 15.1, "Bader_charge_e": 0.09}, "top_over_its_two_ends_eV": {"r²SCAN": [0.38, 0.31]}, "top_over_the_lowest_form_eV": {"r²SCAN": 0.82}}], "lowest_route_along_[-101]": {"hops_in_a_repeat": 22, "repeat_A": {"[-101]": 8.85, "[1-21]": 2.19}, "highest_hop": 3, "migration_barrier_eV": {"r²SCAN": 0.82, "PBEsol": 0.81, "RPBE": 0.7}}, "lowest_route_along_[1-21]": {"hops_in_a_repeat": 22, "repeat_A": {"[-101]": 8.85, "[1-21]": 2.19}, "highest_hop": 3, "migration_barrier_eV": {"r²SCAN": 0.82, "PBEsol": 0.81, "RPBE": 0.7}}}, {"defect": "Ga as an interstitial, or on a site beside an interstitial Cu atom", "searched": {"PET-MAD": {"starts": 192, "forms": 87, "paths": 1096}, "r²SCAN": {"forms": 35, "paths": 14, "further_tops_looked_at": 36}}, "forms": [{"form": "A", "Ga": {"height_A": -1.04, "neighbours_A": {"Cu": [2.25, 2.35, 2.35, 2.48, 2.49, 2.61, 2.87, 2.88, 2.98], "Ru": [2.53, 2.64, 2.9]}, "next_atom_beyond_those_A": 3.35, "Voronoi_volume_A3": 11.9, "from_the_nearest_Cu_site_A": 0.42, "Bader_charge_e": 0.31}, "Cu_atom_farthest_off_a_site": {"height_A": -0.87, "neighbours_A": {"Cu": [2.21, 2.22, 2.22, 2.37, 2.77, 2.82, 2.85], "Ru": [2.54, 2.55, 2.57]}, "next_atom_beyond_those_A": 3.46, "Voronoi_volume_A3": 11.6, "from_the_nearest_Cu_site_A": 1.46}, "Ga_to_that_A": 4.24, "host_atoms_well_off_their_sites": 2, "over_the_lowest_form_eV": {"r²SCAN": 0.0}}, {"form": "B", "Ga": {"height_A": -1.11, "neighbours_A": {"Cu": [2.48, 2.55, 2.56, 2.56, 2.57, 2.62, 2.65, 2.78, 2.88, 3.03], "Ru": [2.49, 2.8, 2.98]}, "next_atom_beyond_those_A": 3.52, "Voronoi_volume_A3": 13.1, "from_the_nearest_Cu_site_A": 0.14, "Bader_charge_e": 0.35}, "Cu_atom_farthest_off_a_site": {"height_A": -0.87, "neighbours_A": {"Cu": [2.21, 2.23, 2.23, 2.37, 2.73, 2.84], "Ru": [2.55, 2.56, 2.59], "Ga": [2.88]}, "next_atom_beyond_those_A": 3.43, "Voronoi_volume_A3": 11.6, "from_the_nearest_Cu_site_A": 1.45}, "Ga_to_that_A": 2.88, "host_atoms_well_off_their_sites": 2, "over_the_lowest_form_eV": {"r²SCAN": 0.01}}, {"form": "C", "Ga": {"height_A": -1.07, "neighbours_A": {"Cu": [2.37, 2.47, 2.48, 2.49, 2.59, 2.59, 2.61, 2.68, 2.7], "Ru": [2.52, 2.73, 2.9]}, "next_atom_beyond_those_A": 3.52, "Voronoi_volume_A3": 12.2, "from_the_nearest_Cu_site_A": 0.1, "Bader_charge_e": 0.32}, "Cu_atom_farthest_off_a_site": {"height_A": -0.86, "neighbours_A": {"Cu": [2.21, 2.21, 2.22, 2.37, 2.77, 2.84, 2.85], "Ru": [2.55, 2.55, 2.56]}, "next_atom_beyond_those_A": 3.46, "Voronoi_volume_A3": 11.5, "from_the_nearest_Cu_site_A": 1.49}, "Ga_to_that_A": 5.88, "host_atoms_well_off_their_sites": 1, "over_the_lowest_form_eV": {"r²SCAN": 0.05}}, {"form": "D", "Ga": {"height_A": -1.09, "neighbours_A": {"Cu": [2.24, 2.25, 2.34, 2.43, 2.57, 2.58, 2.59], "Ru": [2.5]}, "next_atom_beyond_those_A": 2.84, "Voronoi_volume_A3": 11.7, "from_the_nearest_Cu_site_A": 0.82, "Bader_charge_e": 0.3}, "Cu_atom_farthest_off_a_site": {"height_A": -0.89, "neighbours_A": {"Cu": [2.22, 2.22, 2.37, 2.79, 2.8, 2.85], "Ga": [2.24], "Ru": [2.57, 2.57, 2.58]}, "next_atom_beyond_those_A": 3.44, "Voronoi_volume_A3": 11.7, "from_the_nearest_Cu_site_A": 1.47}, "Ga_to_that_A": 2.24, "host_atoms_well_off_their_sites": 1, "over_the_lowest_form_eV": {"r²SCAN": 0.06}}, {"form": "E", "Ga": {"height_A": -0.96, "neighbours_A": {"Cu": [2.21, 2.22, 2.23]}, "next_atom_beyond_those_A": 2.55, "Voronoi_volume_A3": 11.5, "from_the_nearest_Cu_site_A": 1.14, "Bader_charge_e": 0.33}, "Cu_atom_farthest_off_a_site": {"height_A": -1.15, "neighbours_A": {"Cu": [2.19, 2.34, 2.37, 2.39, 2.64], "Ga": [2.21], "Ru": [2.53]}, "next_atom_beyond_those_A": 2.76, "Voronoi_volume_A3": 11.4, "from_the_nearest_Cu_site_A": 1.18}, "Ga_to_that_A": 2.21, "host_atoms_well_off_their_sites": 2, "over_the_lowest_form_eV": {"r²SCAN": 0.25}}], "lowest_form_over_the_lowest_state_of_Ga_here_eV": {"r²SCAN": 2.01, "PBEsol": 2.06, "RPBE": 1.62}, "main_hops": [{"hop": 1, "between_forms": ["A", "one that isn't listed"], "atoms_that_move_A": [["Cu", 2.19], ["Ga", 2.15], ["Cu", 1.95], ["Cu", 1.7], ["Cu", 1.44], ["Cu", 1.14], ["Cu", 0.87]], "Ga_at_the_top": {"height_A": -1.0, "neighbours_A": {"Cu": [2.23, 2.25, 2.25]}, "next_atom_beyond_those_A": 2.57, "Voronoi_volume_A3": 11.4, "Bader_charge_e": 0.31}, "top_over_the_lowest_form_eV": {"r²SCAN": 0.31}}, {"hop": 2, "between_forms": ["one that isn't listed", "one that isn't listed"], "atoms_that_move_A": [["Cu", 1.17], ["Cu", 1.16], ["Cu", 1.16], ["Cu", 0.93]], "Cu_at_the_top": {"height_A": -1.21, "neighbours_A": {"Cu": [2.31, 2.38, 2.39, 2.47, 2.48, 2.6, 2.61], "Ru": [2.47], "Ga": [2.53]}, "next_atom_beyond_those_A": 3.16, "Voronoi_volume_A3": 12.0, "Bader_charge_e": -0.01}, "top_over_the_lowest_form_eV": {"r²SCAN": 0.32}}, {"hop": 3, "between_forms": ["D", "E"], "atoms_that_move_A": [["Ga", 2.29], ["Cu", 1.62], ["Cu", 1.03], ["Cu", 0.8]], "Ga_at_the_top": {"height_A": -0.93, "neighbours_A": {"Cu": [2.21, 2.23, 2.25, 2.37, 2.57], "Ru": [2.42, 2.64]}, "next_atom_beyond_those_A": 2.85, "Voronoi_volume_A3": 11.8, "Bader_charge_e": 0.34}, "top_over_its_two_ends_eV": {"r²SCAN": [0.33, 0.14]}, "top_over_the_lowest_form_eV": {"r²SCAN": 0.39}}], "lowest_route_along_[-101]": {"hops_in_a_repeat": 14, "repeat_A": {"[-101]": 8.85, "[1-21]": 2.19}, "highest_hop": 3, "migration_barrier_eV": {"r²SCAN": 0.39, "PBEsol": 0.4, "RPBE": 0.34}}, "lowest_route_along_[1-21]": {"hops_in_a_repeat": 14, "repeat_A": {"[-101]": 8.85, "[1-21]": 2.19}, "highest_hop": 3, "migration_barrier_eV": {"r²SCAN": 0.39, "PBEsol": 0.4, "RPBE": 0.34}}}], "result": {"in the perfect crystal": {"carried_in_r²SCAN_by": "Ga in place of Cu, with one Cu vacancy", "activation_energy_eV": {"r²SCAN": 1.87, "PBEsol": 1.97, "RPBE": 1.61}}, "along [-101]": {"carried_in_r²SCAN_by": "Ga in place of Cu, with one Cu vacancy", "activation_energy_eV": {"r²SCAN": 1.5, "PBEsol": 1.59, "RPBE": 1.35}}, "along [1-21]": {"carried_in_r²SCAN_by": "Ga in place of Cu, with one Cu vacancy", "activation_energy_eV": {"r²SCAN": 1.5, "PBEsol": 1.59, "RPBE": 1.35}}, "segregation_energy_eV_negative_if_bound": {"r²SCAN": -0.31, "PBEsol": -0.29, "RPBE": -0.31}, "easiest_top_over_the_lowest_state_in_the_perfect_crystal_eV": {"r²SCAN": 1.19, "PBEsol": 1.3, "RPBE": 1.04}, "easiest_direction_less_the_perfect_crystal_eV": {"r²SCAN": -0.38, "PBEsol": -0.38, "RPBE": -0.26}, "agreement": "The methods agree on the sign. In r²SCAN, PBEsol and RPBE the activation energy is lower along the interface. They span 0.12 eV, or 32% of the largest.", "with_the_segregation_energy_counted": {"about": "That difference plus the segregation energy is the change in the activation energy of the flux of Ga, while it's dilute and in equilibrium with the perfect crystal. A strongly bound one soon fills its sites, and then gains less.", "easiest_direction_less_the_perfect_crystal_eV": {"r²SCAN": -0.68, "PBEsol": -0.67, "RPBE": -0.58}, "agreement": "The methods agree on the sign. In r²SCAN, PBEsol and RPBE that flux has a lower activation energy along the interface. They span 0.10 eV, or 15% of the largest."}, "log10_rates": {"about": "The common logarithm of (kT/h) exp(−E/kT), per second, with that activation energy as E. The prefactor is assumed, and entropies and correlation are left out, so it may be off by a few powers of ten.", "at_100_C": {"easiest direction": {"r²SCAN": -7.4, "PBEsol": -8.6, "RPBE": -5.3, "spread": 3.3}, "perfect crystal": {"r²SCAN": -12.4, "PBEsol": -13.7, "RPBE": -8.9, "spread": 4.8}}, "at_400_C": {"easiest direction": {"r²SCAN": 1.9, "PBEsol": 1.2, "RPBE": 3.0, "spread": 1.8}, "perfect crystal": {"r²SCAN": -0.9, "PBEsol": -1.6, "RPBE": 1.1, "spread": 2.7}}}}, "structures": {"of": "Ga in place of Cu, with one Cu vacancy, at the interface, relaxed in r²SCAN", "cell_A": [[-3.7923, 15.3264, 0.0], [-11.3769, -10.9474, 0.0], [0.0, 0.0, 23.3596]], "interface_at_z_A": 11.68, "symbols": "Ru Ru Ru Ru Ru Ru Ru Ru Ru Ru Ru Ru Ru Ru Ru Ru Ru Ru Ru Ru Ru Ru Ru Ru Ru Ru Ru Ru Ru Ru Ru Ru Ru Ru Ru Ru Cu Cu Cu Cu Cu Cu Cu Cu Cu Cu Cu Cu Cu Cu Cu Cu Cu Cu Cu Cu Cu Cu Cu Cu Cu Cu Cu Cu Cu Cu Cu Cu Cu Cu Cu Cu Cu Cu Cu Ru Ru Ru Ru Ru Ru Ru Ru Ru Ru Ru Ru Ru Ru Ru Ru Ru Ru Ru Ru Ru Ru Ru Ru Ru Ru Ru Ru Ru Ru Ru Ru Ru Ru Ru Ru Ru Ru Ru Ru Ru Ru Ru Ru Ru Ru Ru Ru Ru Ru Ru Ru Ru Ru Ru Ru Ru Ru Ru Ru Ru Ru Ru Ru Ru Ru Ru Ru Ru Ru Ru Ru Ru Ru Ru Ru Ru Ru Ru Ru Ru Ru Ru Ru Ru Ru Ru Ru Ru Ru Ru Ru Ru Ru Ru Ru Ru Ru Ru Ru Ru Ru Ru Ru Ru Ru Ru Ru Cu Cu Cu Cu Cu Cu Cu Cu Cu Cu Cu Cu Cu Cu Cu Cu Cu Cu Cu Cu Cu Cu Cu Cu Cu Cu Cu Cu Cu Cu Cu Cu Cu Cu Cu Cu Cu Cu Cu Cu Cu Cu Cu Cu Cu Cu Cu Cu Cu Cu Cu Cu Cu Cu Cu Cu Cu Cu Cu Cu Cu Cu Cu Cu Cu Cu Cu Cu Cu Cu Cu Cu Cu Cu Cu Cu Cu Cu Cu Cu Cu Cu Cu Cu Cu Cu Cu Cu Cu Cu Cu Cu Cu Cu Cu Cu Cu Cu Cu Cu Cu Cu Cu Cu Cu Cu Cu Cu Cu Cu Cu Cu Cu Cu Cu Cu Cu Cu Cu Cu Cu Cu Cu Cu Cu Cu Cu Cu Cu Cu Cu Cu Cu Cu Cu Cu Cu Cu Cu Cu Cu Cu Cu Cu Cu Cu Cu Cu Cu Cu Cu Cu Cu Cu Cu Cu Cu Cu Cu Cu Cu Cu Cu Cu Cu Cu Cu Cu Cu Cu Cu Cu Cu Cu Cu Cu Cu Cu Cu Cu Cu Cu Cu Cu Cu Cu Cu Cu Cu Cu Cu Cu Cu Cu Cu Cu Cu Cu Cu Cu Cu Cu Cu Cu Cu Cu Cu Cu Cu Cu Cu Cu Cu Cu Cu Cu Cu Cu Cu Cu Cu Cu Cu Cu Cu Cu Cu Cu Cu Cu Cu Cu Ga", "lowest_form_A": [[-15.15, 4.38, 19.22], [-3.14, 3.22, 19.2], [-2.56, 0.69, 19.21], [-8.22, 4.76, 19.21], [-5.67, 4.04, 19.2], [-5.11, 1.44, 19.2], [-10.78, 5.44, 19.21], [-7.6, 2.21, 19.21], [-6.98, -0.37, 19.22], [-12.61, 3.62, 19.21], [-10.09, 2.89, 19.21], [-9.49, 0.32, 19.22], [-6.3, 6.56, 19.22], [5.71, 5.42, 19.2], [6.29, 2.88, 19.21], [0.62, 6.95, 19.21], [3.18, 6.23, 19.2], [3.74, 3.63, 19.2], [-1.93, 7.63, 19.21], [1.25, 4.4, 19.21], [1.86, 1.82, 19.22], [-3.76, 5.81, 19.21], [-1.25, 5.08, 19.21], [-0.64, 2.51, 19.22], [-12.62, 13.13, 19.22], [-0.62, 11.98, 19.2], [-0.04, 9.44, 19.21], [-5.7, 13.52, 19.21], [-3.14, 12.8, 19.2], [-2.58, 10.2, 19.2], [-8.25, 14.2, 19.21], [-5.07, 10.97, 19.21], [-4.46, 8.39, 19.22], [-10.09, 12.38, 19.21], [-7.57, 11.64, 19.21], [-6.96, 9.08, 19.22], [-2.05, 1.56, 21.5], [-12.31, 1.55, 21.6], [-13.63, 3.63, 21.5], [-8.44, -0.75, 21.44], [-9.72, 1.51, 21.48], [-11.02, 3.68, 21.46], [-5.84, -0.76, 21.48], [-7.1, 1.33, 21.5], [-8.45, 3.56, 21.46], [-3.31, -0.72, 21.46], [-4.51, 1.46, 21.6], [-5.96, 3.51, 21.6], [-7.22, 5.77, 21.48], [6.8, 3.75, 21.5], [-3.46, 3.74, 21.6], [-4.78, 5.82, 21.5], [0.41, 1.44, 21.44], [-0.87, 3.7, 21.48], [-2.17, 5.87, 21.46], [3.01, 1.43, 21.48], [1.75, 3.52, 21.5], [0.4, 5.75, 21.46], [5.54, 1.46, 21.46], [4.34, 3.64, 21.6], [2.89, 5.7, 21.6], [1.63, 7.96, 21.48], [0.48, 10.32, 21.5], [-9.78, 10.31, 21.6], [-11.1, 12.38, 21.5], [-5.91, 8.01, 21.44], [-7.19, 10.26, 21.48], [-8.49, 12.44, 21.46], [-3.31, 8.0, 21.48], [-4.57, 10.09, 21.5], [-5.92, 12.32, 21.46], [-0.78, 8.03, 21.46], [-1.98, 10.21, 21.6], [-3.43, 12.26, 21.6], [-4.69, 14.53, 21.48], [-1.04, 1.06, 12.82], [-4.24, 4.38, 12.83], [-3.56, 1.82, 12.83], [-9.22, 5.8, 12.82], [-6.73, 5.05, 12.83], [-6.11, 2.5, 12.83], [-5.45, -0.0, 12.83], [-8.65, 3.21, 12.84], [-8.03, 0.69, 12.82], [-7.38, -1.82, 12.81], [-11.16, 4.01, 12.74], [-10.56, 1.42, 12.84], [-6.32, 6.54, 14.94], [-3.17, 3.26, 14.96], [-2.53, 0.71, 14.94], [-8.22, 4.71, 14.92], [-5.69, 3.98, 14.96], [-5.06, 1.44, 14.96], [-10.75, 5.44, 14.88], [-7.58, 2.16, 14.95], [-6.95, -0.38, 14.94], [-12.64, 3.63, 14.91], [-10.13, 2.89, 14.9], [-9.49, 0.34, 14.95], [-1.06, 1.07, 17.1], [-4.21, 4.36, 17.12], [-3.59, 1.8, 17.12], [-9.28, 5.81, 17.07], [-6.75, 5.09, 17.1], [-6.12, 2.54, 17.12], [-5.48, -0.02, 17.1], [-8.65, 3.27, 17.08], [-8.01, 0.71, 17.1], [-13.69, 4.72, 17.1], [-11.16, 4.0, 17.06], [-10.54, 1.44, 17.1], [7.81, 3.25, 12.81], [4.6, 6.56, 12.83], [5.29, 4.0, 12.83], [-0.38, 8.0, 12.84], [2.11, 7.24, 12.82], [2.74, 4.69, 12.83], [3.4, 2.18, 12.81], [0.19, 5.4, 12.83], [0.82, 2.88, 12.81], [1.48, 0.38, 12.8], [-2.34, 6.21, 12.84], [-1.72, 3.63, 12.83], [2.53, 8.73, 14.94], [5.67, 5.45, 14.96], [6.31, 2.9, 14.94], [0.63, 6.9, 14.92], [3.16, 6.17, 14.96], [3.79, 3.63, 14.96], [-1.9, 7.65, 14.92], [1.26, 4.35, 14.94], [1.9, 1.81, 14.94], [-3.8, 5.82, 14.94], [-1.28, 5.08, 14.92], [-0.64, 2.53, 14.94], [7.79, 3.26, 17.1], [4.64, 6.55, 17.11], [5.26, 3.98, 17.12], [-0.43, 8.0, 17.08], [2.1, 7.28, 17.1], [2.73, 4.73, 17.12], [3.37, 2.16, 17.09], [0.2, 5.46, 17.08], [0.84, 2.9, 17.1], [-4.84, 6.91, 17.1], [-2.32, 6.18, 17.08], [-1.69, 3.63, 17.1], [1.49, 9.81, 12.82], [-1.72, 13.14, 12.82], [-1.04, 10.56, 12.84], [-6.7, 14.57, 12.84], [-4.21, 13.81, 12.83], [-3.59, 11.26, 12.83], [-2.92, 8.76, 12.83], [-6.13, 11.97, 12.84], [-5.5, 9.45, 12.82], [-4.85, 6.94, 12.82], [-8.66, 12.78, 12.84], [-8.05, 10.2, 12.83], [-3.79, 15.3, 14.94], [-0.65, 12.02, 14.96], [-0.0, 9.46, 14.94], [-5.69, 13.47, 14.92], [-3.16, 12.74, 14.97], [-2.54, 10.2, 14.97], [-8.22, 14.22, 14.92], [-5.06, 10.92, 14.94], [-4.43, 8.38, 14.94], [-10.12, 12.38, 14.94], [-7.6, 11.65, 14.92], [-6.96, 9.1, 14.94], [1.47, 9.83, 17.1], [-1.68, 13.12, 17.11], [-1.06, 10.56, 17.11], [-6.75, 14.57, 17.08], [-4.22, 13.85, 17.1], [-3.59, 11.3, 17.12], [-2.96, 8.74, 17.1], [-6.12, 12.03, 17.08], [-5.49, 9.47, 17.1], [-11.16, 13.48, 17.1], [-8.64, 12.75, 17.08], [-8.01, 10.2, 17.1], [-0.84, 0.71, 0.18], [-10.98, 0.74, 0.23], [-12.25, 2.96, 0.24], [-7.17, -1.44, 0.18], [-8.46, 0.72, 0.18], [-9.73, 2.92, 0.2], [-10.95, 5.12, 0.2], [-5.89, 0.72, 0.22], [-7.21, 2.87, 0.24], [-8.44, 5.07, 0.2], [-3.33, 0.71, 0.24], [-4.65, 2.91, 0.28], [-5.93, 5.09, 0.23], [-14.76, 4.38, 2.27], [-9.72, -0.01, 2.27], [-10.99, 2.2, 2.28], [-12.24, 4.4, 2.28], [-7.19, 0.01, 2.26], [-8.47, 2.18, 2.28], [-9.72, 4.38, 2.27], [-4.65, 0.01, 2.28], [-5.93, 2.19, 2.3], [-7.19, 4.37, 2.28], [-2.11, -0.01, 2.27], [-3.38, 2.18, 2.3], [-4.66, 4.39, 2.3], [-10.99, 3.66, 4.34], [-5.94, -0.71, 4.33], [-7.21, 1.47, 4.34], [-8.46, 3.66, 4.34], [-3.4, -0.72, 4.33], [-4.67, 1.47, 4.35], [-5.92, 3.66, 4.35], [-7.18, 5.84, 4.34], [-2.13, 1.46, 4.34], [-12.25, 1.47, 4.36], [-13.5, 3.67, 4.35], [-8.46, -0.72, 4.34], [-9.73, 1.46, 4.35], [-9.73, 2.93, 6.4], [-11.0, 5.13, 6.4], [-5.96, 0.76, 6.4], [-7.2, 2.95, 6.4], [-8.46, 5.13, 6.4], [-3.42, 0.74, 6.4], [-4.67, 2.94, 6.42], [-5.92, 5.13, 6.42], [-0.87, 0.74, 6.42], [-11.0, 0.74, 6.43], [-12.25, 2.94, 6.42], [-7.2, -1.43, 6.41], [-8.47, 0.75, 6.42], [-8.45, 2.24, 8.46], [-9.76, 4.4, 8.43], [-4.73, 0.03, 8.44], [-5.94, 2.24, 8.48], [-7.18, 4.43, 8.46], [-2.17, 0.03, 8.46], [-3.43, 2.19, 8.49], [-4.66, 4.39, 8.48], [-14.78, 4.41, 8.51], [-9.73, 0.03, 8.51], [-10.97, 2.22, 8.49], [-12.26, 4.39, 8.49], [-7.22, 0.04, 8.5], [-7.3, 5.96, 10.55], [-9.6, 1.6, 10.54], [-13.54, 3.61, 10.56], [-6.03, -0.82, 10.53], [-3.57, -0.7, 10.45], [-7.17, 1.55, 10.56], [-4.76, 1.47, 10.58], [-8.48, 3.83, 10.46], [-2.21, 1.5, 10.56], [-5.94, 3.74, 10.58], [-8.48, -0.68, 10.6], [8.01, 2.9, 0.18], [-2.13, 2.93, 0.22], [-3.4, 5.15, 0.23], [1.68, 0.74, 0.18], [0.39, 2.9, 0.18], [-0.88, 5.11, 0.19], [-2.1, 7.31, 0.19], [2.96, 2.91, 0.23], [1.64, 5.06, 0.24], [0.41, 7.26, 0.2], [5.52, 2.9, 0.24], [4.2, 5.1, 0.28], [2.92, 7.28, 0.22], [-5.91, 6.57, 2.27], [-0.87, 2.18, 2.27], [-2.14, 4.38, 2.28], [-3.39, 6.59, 2.27], [1.66, 2.2, 2.27], [0.38, 4.38, 2.27], [-0.86, 6.57, 2.26], [4.2, 2.2, 2.28], [2.92, 4.38, 2.3], [1.66, 6.56, 2.28], [6.74, 2.17, 2.28], [5.46, 4.38, 2.3], [4.19, 6.58, 2.3], [-2.14, 5.85, 4.33], [2.92, 1.48, 4.34], [1.64, 3.66, 4.34], [0.39, 5.85, 4.33], [5.45, 1.47, 4.34], [4.18, 3.66, 4.35], [2.92, 5.86, 4.35], [1.67, 8.04, 4.34], [6.71, 3.65, 4.35], [-3.4, 3.66, 4.35], [-4.66, 5.86, 4.34], [0.39, 1.47, 4.34], [-0.88, 3.65, 4.34], [-0.88, 5.12, 6.38], [-2.15, 7.32, 6.38], [2.89, 2.95, 6.41], [1.65, 5.14, 6.4], [0.39, 7.33, 6.39], [5.43, 2.93, 6.41], [4.17, 5.13, 6.42], [2.93, 7.33, 6.41], [7.97, 2.92, 6.43], [-2.15, 2.92, 6.41], [-3.4, 5.12, 6.4], [1.65, 0.76, 6.42], [0.37, 2.94, 6.42], [0.39, 4.43, 8.46], [-0.89, 6.61, 8.4], [4.11, 2.22, 8.45], [2.9, 4.43, 8.48], [1.67, 6.64, 8.45], [6.66, 2.2, 8.48], [5.41, 4.38, 8.49], [4.19, 6.58, 8.48], [-5.94, 6.59, 8.51], [-0.89, 2.2, 8.5], [-2.14, 4.36, 8.44], [-3.42, 6.58, 8.45], [1.61, 2.23, 8.5], [1.57, 8.18, 10.55], [-3.35, 3.62, 10.57], [-0.76, 3.7, 10.53], [-4.67, 5.78, 10.56], [2.79, 1.38, 10.53], [-2.09, 5.78, 10.42], [5.22, 1.43, 10.47], [1.67, 3.75, 10.56], [4.09, 3.64, 10.58], [0.41, 6.02, 10.45], [6.64, 3.68, 10.57], [2.92, 5.93, 10.58], [0.36, 1.48, 10.59], [1.69, 9.47, 0.18], [-8.45, 9.5, 0.22], [-9.72, 11.72, 0.23], [-4.65, 7.31, 0.18], [-5.93, 9.47, 0.18], [-7.2, 11.68, 0.19], [-8.42, 13.88, 0.19], [-3.37, 9.48, 0.23], [-4.68, 11.63, 0.24], [-5.91, 13.83, 0.19], [-0.81, 9.47, 0.24], [-2.12, 11.67, 0.28], [-3.4, 13.84, 0.22], [-12.23, 13.14, 2.27], [-7.19, 8.75, 2.27], [-8.46, 10.95, 2.28], [-9.71, 13.16, 2.27], [-4.67, 8.77, 2.27], [-5.94, 10.94, 2.27], [-7.18, 13.14, 2.26], [-2.12, 8.77, 2.28], [-3.4, 10.95, 2.3], [-4.66, 13.13, 2.28], [0.42, 8.75, 2.28], [-0.86, 10.94, 2.31], [-2.13, 13.15, 2.3], [-8.46, 12.42, 4.33], [-3.41, 8.05, 4.34], [-4.68, 10.23, 4.34], [-5.93, 12.42, 4.33], [-0.87, 8.04, 4.34], [-2.14, 10.23, 4.35], [-3.4, 12.42, 4.35], [-4.65, 14.6, 4.34], [0.39, 10.22, 4.35], [-9.72, 10.22, 4.35], [-10.98, 12.43, 4.34], [-5.94, 8.04, 4.34], [-7.2, 10.22, 4.34], [-7.2, 11.69, 6.38], [-8.47, 13.89, 6.38], [-3.43, 9.52, 6.4], [-4.68, 11.7, 6.4], [-5.93, 13.89, 6.38], [-0.89, 9.51, 6.41], [-2.15, 11.7, 6.42], [-3.39, 13.89, 6.41], [1.65, 9.51, 6.42], [-8.47, 9.48, 6.41], [-9.72, 11.69, 6.4], [-4.68, 7.32, 6.41], [-5.95, 9.5, 6.42], [-5.94, 10.99, 8.45], [-7.21, 13.16, 8.4], [-2.2, 8.8, 8.44], [-3.43, 10.99, 8.48], [-4.65, 13.2, 8.45], [0.36, 8.8, 8.47], [-0.9, 10.97, 8.5], [-2.13, 13.16, 8.49], [-12.25, 13.18, 8.51], [-7.22, 8.75, 8.5], [-8.46, 10.92, 8.44], [-9.74, 13.14, 8.45], [-4.71, 8.79, 8.5], [-4.77, 14.73, 10.55], [-9.67, 10.18, 10.57], [-7.07, 10.25, 10.53], [-10.98, 12.35, 10.56], [-3.49, 7.93, 10.53], [-8.41, 12.33, 10.43], [-1.03, 8.07, 10.45], [-4.64, 10.3, 10.56], [-2.22, 10.23, 10.58], [-5.92, 12.57, 10.45], [0.33, 10.3, 10.58], [-3.42, 12.5, 10.58], [-5.95, 8.04, 10.6], [-12.12, 1.55, 10.61]], "top_of_the_easiest_route_A": [[-15.15, 4.38, 19.22], [-3.14, 3.22, 19.2], [-2.56, 0.69, 19.21], [-8.22, 4.76, 19.21], [-5.67, 4.04, 19.2], [-5.11, 1.44, 19.2], [-10.78, 5.44, 19.21], [-7.6, 2.21, 19.21], [-6.98, -0.37, 19.22], [-12.61, 3.62, 19.21], [-10.09, 2.89, 19.21], [-9.49, 0.32, 19.22], [-6.3, 6.56, 19.22], [5.71, 5.42, 19.2], [6.29, 2.88, 19.21], [0.62, 6.95, 19.21], [3.18, 6.23, 19.2], [3.74, 3.63, 19.2], [-1.93, 7.63, 19.21], [1.25, 4.4, 19.21], [1.86, 1.82, 19.22], [-3.76, 5.81, 19.21], [-1.25, 5.08, 19.21], [-0.64, 2.51, 19.22], [-12.62, 13.13, 19.22], [-0.62, 11.98, 19.2], [-0.04, 9.44, 19.21], [-5.7, 13.52, 19.21], [-3.14, 12.8, 19.2], [-2.58, 10.2, 19.2], [-8.25, 14.2, 19.21], [-5.07, 10.97, 19.21], [-4.46, 8.39, 19.22], [-10.09, 12.38, 19.21], [-7.57, 11.64, 19.21], [-6.96, 9.08, 19.22], [-2.05, 1.56, 21.5], [-12.31, 1.55, 21.6], [-13.63, 3.63, 21.5], [-8.44, -0.75, 21.44], [-9.72, 1.51, 21.48], [-11.02, 3.68, 21.46], [-5.84, -0.76, 21.48], [-7.1, 1.33, 21.5], [-8.45, 3.56, 21.46], [-3.31, -0.72, 21.46], [-4.51, 1.46, 21.6], [-5.96, 3.51, 21.6], [-7.22, 5.77, 21.48], [6.8, 3.75, 21.5], [-3.46, 3.74, 21.6], [-4.78, 5.82, 21.5], [0.41, 1.44, 21.44], [-0.87, 3.7, 21.48], [-2.17, 5.87, 21.46], [3.01, 1.43, 21.48], [1.75, 3.52, 21.5], [0.4, 5.75, 21.46], [5.54, 1.46, 21.46], [4.34, 3.64, 21.6], [2.89, 5.7, 21.6], [1.63, 7.96, 21.48], [0.48, 10.32, 21.5], [-9.78, 10.31, 21.6], [-11.1, 12.38, 21.5], [-5.91, 8.01, 21.44], [-7.19, 10.26, 21.48], [-8.49, 12.44, 21.46], [-3.31, 8.0, 21.48], [-4.57, 10.09, 21.5], [-5.92, 12.32, 21.46], [-0.78, 8.03, 21.46], [-1.98, 10.21, 21.6], [-3.43, 12.26, 21.6], [-4.69, 14.53, 21.48], [-1.04, 1.06, 12.82], [-4.25, 4.37, 12.84], [-3.56, 1.82, 12.83], [-9.23, 5.82, 12.84], [-6.74, 5.05, 12.82], [-6.12, 2.5, 12.84], [-5.47, 0.01, 12.83], [-8.67, 3.22, 12.84], [-8.04, 0.69, 12.81], [-7.39, -1.82, 12.82], [-11.2, 4.04, 12.84], [-10.57, 1.44, 12.82], [-6.33, 6.54, 14.94], [-3.18, 3.26, 14.96], [-2.54, 0.71, 14.94], [-8.22, 4.71, 14.92], [-5.69, 3.99, 14.96], [-5.07, 1.45, 14.96], [-10.75, 5.46, 14.92], [-7.6, 2.16, 14.94], [-6.96, -0.38, 14.94], [-12.65, 3.63, 14.95], [-10.14, 2.89, 14.92], [-9.5, 0.34, 14.94], [-1.06, 1.07, 17.1], [-4.21, 4.36, 17.12], [-3.59, 1.8, 17.12], [-9.28, 5.81, 17.08], [-6.75, 5.09, 17.1], [-6.12, 2.54, 17.12], [-5.49, -0.02, 17.1], [-8.65, 3.27, 17.08], [-8.02, 0.72, 17.1], [-13.7, 4.73, 17.1], [-11.16, 4.0, 17.08], [-10.54, 1.44, 17.09], [7.82, 3.25, 12.81], [4.61, 6.56, 12.83], [5.29, 4.01, 12.82], [-0.39, 7.99, 12.84], [2.1, 7.24, 12.83], [2.74, 4.69, 12.83], [3.39, 2.2, 12.83], [0.18, 5.4, 12.84], [0.82, 2.88, 12.82], [1.46, 0.37, 12.82], [-2.35, 6.22, 12.85], [-1.73, 3.63, 12.83], [2.52, 8.73, 14.94], [5.68, 5.45, 14.95], [6.32, 2.9, 14.93], [0.63, 6.9, 14.93], [3.16, 6.18, 14.96], [3.79, 3.64, 14.96], [-1.9, 7.64, 14.94], [1.26, 4.35, 14.94], [1.89, 1.81, 14.94], [-3.8, 5.81, 14.95], [-1.28, 5.08, 14.93], [-0.64, 2.53, 14.94], [7.79, 3.26, 17.1], [4.64, 6.55, 17.11], [5.26, 3.99, 17.11], [-0.43, 8.0, 17.08], [2.1, 7.28, 17.1], [2.73, 4.73, 17.12], [3.36, 2.17, 17.1], [0.2, 5.46, 17.08], [0.83, 2.9, 17.1], [-4.85, 6.92, 17.1], [-2.32, 6.18, 17.08], [-1.69, 3.63, 17.1], [1.48, 9.81, 12.81], [-1.74, 13.14, 12.82], [-1.08, 10.54, 12.75], [-6.72, 14.58, 12.84], [-4.23, 13.81, 12.83], [-3.61, 11.28, 12.85], [-2.94, 8.74, 12.84], [-6.15, 11.99, 12.84], [-5.47, 9.48, 12.76], [-4.86, 6.93, 12.82], [-8.68, 12.79, 12.83], [-8.04, 10.21, 12.8], [-3.8, 15.3, 14.94], [-0.66, 12.01, 14.93], [-0.02, 9.47, 14.92], [-5.7, 13.48, 14.93], [-3.17, 12.75, 14.97], [-2.54, 10.2, 14.96], [-8.23, 14.22, 14.92], [-5.07, 10.93, 14.94], [-4.43, 8.38, 14.94], [-10.13, 12.38, 14.94], [-7.6, 11.65, 14.92], [-6.96, 9.1, 14.91], [1.46, 9.83, 17.1], [-1.68, 13.12, 17.11], [-1.06, 10.56, 17.11], [-6.75, 14.57, 17.08], [-4.22, 13.85, 17.1], [-3.6, 11.3, 17.12], [-2.96, 8.74, 17.1], [-6.12, 12.03, 17.08], [-5.49, 9.47, 17.1], [-11.17, 13.48, 17.1], [-8.64, 12.75, 17.08], [-8.01, 10.2, 17.09], [-0.83, 0.7, 0.18], [-10.96, 0.73, 0.22], [-12.24, 2.95, 0.23], [-7.16, -1.45, 0.18], [-8.45, 0.71, 0.18], [-9.72, 2.91, 0.19], [-10.94, 5.11, 0.19], [-5.88, 0.71, 0.22], [-7.2, 2.86, 0.24], [-8.42, 5.07, 0.19], [-3.32, 0.71, 0.24], [-4.64, 2.9, 0.28], [-5.91, 5.08, 0.22], [-14.74, 4.37, 2.26], [-9.7, -0.02, 2.27], [-10.96, 2.18, 2.27], [-12.22, 4.39, 2.27], [-7.17, -0.0, 2.26], [-8.45, 2.17, 2.27], [-9.69, 4.37, 2.26], [-4.63, -0.01, 2.28], [-5.91, 2.17, 2.3], [-7.16, 4.36, 2.28], [-2.09, -0.02, 2.27], [-3.37, 2.17, 2.3], [-4.63, 4.38, 2.3], [-10.95, 3.64, 4.32], [-5.9, -0.73, 4.34], [-7.18, 1.45, 4.34], [-8.43, 3.64, 4.33], [-3.37, -0.74, 4.33], [-4.64, 1.45, 4.35], [-5.9, 3.64, 4.35], [-7.15, 5.83, 4.33], [-2.1, 1.44, 4.34], [-12.21, 1.45, 4.34], [-13.47, 3.65, 4.34], [-8.43, -0.74, 4.34], [-9.7, 1.44, 4.34], [-9.69, 2.9, 6.38], [-10.95, 5.11, 6.37], [-5.92, 0.73, 6.4], [-7.16, 2.92, 6.4], [-8.41, 5.1, 6.38], [-3.38, 0.72, 6.4], [-4.63, 2.91, 6.41], [-5.87, 5.11, 6.41], [-0.83, 0.72, 6.41], [-10.96, 0.69, 6.41], [-12.2, 2.91, 6.4], [-7.15, -1.47, 6.42], [-8.43, 0.71, 6.41], [-8.4, 2.19, 8.45], [-9.68, 4.37, 8.39], [-4.67, -0.01, 8.44], [-5.9, 2.19, 8.48], [-7.12, 4.41, 8.44], [-2.12, 0.0, 8.45], [-3.39, 2.16, 8.48], [-4.61, 4.35, 8.48], [-14.72, 4.39, 8.49], [-9.68, -0.04, 8.49], [-10.93, 2.13, 8.44], [-12.2, 4.36, 8.44], [-7.16, -0.01, 8.5], [-7.25, 5.93, 10.53], [-9.52, 1.47, 10.54], [-13.44, 3.59, 10.55], [-5.92, -0.9, 10.54], [-10.84, 3.56, 10.44], [-3.46, -0.77, 10.43], [-7.09, 1.46, 10.56], [-4.69, 1.39, 10.57], [-8.36, 3.76, 10.44], [-2.16, 1.46, 10.56], [-5.89, 3.65, 10.57], [-8.4, -0.75, 10.6], [8.02, 2.89, 0.18], [-2.12, 2.92, 0.22], [-3.39, 5.14, 0.24], [1.69, 0.74, 0.18], [0.4, 2.9, 0.18], [-0.87, 5.1, 0.2], [-2.09, 7.3, 0.2], [2.97, 2.9, 0.22], [1.65, 5.06, 0.24], [0.43, 7.26, 0.2], [5.53, 2.9, 0.24], [4.21, 5.09, 0.28], [2.94, 7.27, 0.22], [-5.89, 6.56, 2.27], [-0.85, 2.17, 2.27], [-2.12, 4.37, 2.28], [-3.37, 6.58, 2.28], [1.68, 2.19, 2.26], [0.4, 4.36, 2.28], [-0.84, 6.56, 2.27], [4.22, 2.18, 2.28], [2.94, 4.36, 2.3], [1.69, 6.54, 2.28], [6.76, 2.16, 2.27], [5.49, 4.36, 2.3], [4.22, 6.56, 2.3], [-2.1, 5.83, 4.34], [2.95, 1.46, 4.33], [1.67, 3.64, 4.35], [0.42, 5.83, 4.34], [5.49, 1.45, 4.32], [4.21, 3.64, 4.35], [2.95, 5.83, 4.35], [1.7, 8.01, 4.34], [6.75, 3.63, 4.34], [-3.37, 3.64, 4.35], [-4.62, 5.84, 4.35], [0.42, 1.45, 4.34], [-0.85, 3.64, 4.34], [-0.84, 5.11, 6.4], [-2.11, 7.3, 6.4], [2.93, 2.93, 6.4], [1.69, 5.11, 6.41], [0.43, 7.29, 6.4], [5.48, 2.9, 6.4], [4.22, 5.1, 6.42], [2.98, 7.29, 6.41], [8.02, 2.9, 6.41], [-2.11, 2.89, 6.41], [-3.36, 5.1, 6.4], [1.69, 0.74, 6.41], [0.41, 2.92, 6.42], [0.43, 4.41, 8.48], [-0.86, 6.6, 8.44], [4.17, 2.2, 8.43], [2.94, 4.4, 8.48], [1.72, 6.6, 8.45], [6.73, 2.19, 8.44], [5.47, 4.35, 8.48], [4.25, 6.54, 8.49], [-5.87, 6.57, 8.5], [-0.84, 2.17, 8.5], [-2.09, 4.32, 8.45], [-3.37, 6.52, 8.46], [1.67, 2.21, 8.5], [1.61, 8.16, 10.54], [-3.31, 3.57, 10.58], [-0.69, 3.64, 10.55], [-4.68, 5.68, 10.56], [2.9, 1.34, 10.53], [-1.99, 5.69, 10.46], [5.37, 1.46, 10.43], [1.74, 3.7, 10.57], [4.15, 3.62, 10.57], [0.46, 6.02, 10.47], [6.71, 3.68, 10.55], [2.96, 5.91, 10.58], [0.44, 1.45, 10.6], [1.7, 9.46, 0.18], [-8.44, 9.49, 0.22], [-9.71, 11.71, 0.24], [-4.63, 7.31, 0.18], [-5.92, 9.46, 0.18], [-7.19, 11.67, 0.19], [-8.41, 13.87, 0.19], [-3.35, 9.47, 0.23], [-4.67, 11.62, 0.24], [-5.9, 13.82, 0.19], [-0.79, 9.46, 0.24], [-2.11, 11.66, 0.28], [-3.38, 13.84, 0.22], [-12.21, 13.12, 2.27], [-7.16, 8.74, 2.27], [-8.44, 10.94, 2.28], [-9.69, 13.15, 2.27], [-4.64, 8.75, 2.27], [-5.92, 10.92, 2.27], [-7.16, 13.13, 2.26], [-2.1, 8.75, 2.28], [-3.38, 10.93, 2.3], [-4.63, 13.12, 2.28], [0.44, 8.73, 2.28], [-0.84, 10.93, 2.3], [-2.1, 13.14, 2.29], [-8.43, 12.4, 4.33], [-3.37, 8.03, 4.35], [-4.64, 10.21, 4.35], [-5.9, 12.4, 4.32], [-0.84, 8.02, 4.34], [-2.11, 10.21, 4.36], [-3.36, 12.4, 4.34], [-4.62, 14.59, 4.33], [0.43, 10.19, 4.35], [-9.69, 10.2, 4.35], [-10.94, 12.4, 4.35], [-5.89, 8.02, 4.35], [-7.16, 10.2, 4.34], [-7.16, 11.66, 6.38], [-8.43, 13.86, 6.38], [-3.39, 9.5, 6.42], [-4.64, 11.7, 6.38], [-5.89, 13.87, 6.38], [-0.86, 9.47, 6.42], [-2.1, 11.68, 6.4], [-3.34, 13.88, 6.4], [1.7, 9.46, 6.42], [-8.42, 9.45, 6.41], [-9.67, 11.65, 6.41], [-4.63, 7.31, 6.43], [-5.9, 9.48, 6.44], [-5.86, 10.97, 8.46], [-7.14, 13.12, 8.4], [-2.2, 8.79, 8.48], [-3.39, 11.02, 8.43], [-4.6, 13.19, 8.44], [0.39, 8.76, 8.47], [-0.88, 10.91, 8.5], [-2.08, 13.13, 8.47], [-12.19, 13.12, 8.51], [-7.14, 8.73, 8.51], [-8.38, 10.87, 8.46], [-9.66, 13.09, 8.46], [-4.63, 8.8, 8.6], [-4.69, 14.71, 10.53], [-9.62, 10.16, 10.57], [-6.86, 10.21, 10.55], [-10.91, 12.32, 10.56], [-3.42, 7.68, 10.59], [-8.27, 12.24, 10.46], [-1.06, 8.19, 10.48], [-3.35, 10.03, 10.62], [-5.79, 12.5, 10.45], [0.39, 10.26, 10.55], [-3.37, 12.49, 10.58], [-5.87, 7.98, 10.61], [-12.2, 1.37, 10.61]]}, "run_times": ["search for forms and paths on the learned potential PET-MAD, 8 runs (107 to 417 atoms): 2 to 2,228 s each on 8 vCPUs (AMD EPYC, Intel Xeon).", "search for forms and paths on the learned potential PET-MAD, 2 runs (416 to 418 atoms): 3,940 to 13,860 s each on 60 vCPUs (AMD EPYC, Intel Xeon).", "force constants on the learned potential PET-MAD, from which DFT's optimiser starts, 40 runs (416 to 418 atoms): 60 to 305 s each on 32 vCPUs (AMD EPYC, Intel Xeon).", "r²SCAN relaxations of forms, paths and saddles in the DFT code, 44 runs (416 to 418 atoms): 31 to 491 s each on one H100.", "search for forms and paths on the learned potential PET-MAD, 21 runs (416 to 418 atoms): 2 to 1,972 s each on 32 vCPUs (AMD EPYC, Intel Xeon).", "r²SCAN single point, with a search for lower electronic states, in the DFT code, 27 runs (107 to 418 atoms): 34 to 313 s each on one H100.", "PBEsol stresses of the perfect crystal, for its lattice, in the DFT code (1 atoms): 4 s on 16 vCPUs (AMD EPYC).", "PBEsol single point, with a search for lower electronic states, in the DFT code, 10 runs (416 to 418 atoms): 61 to 90 s each on one H100.", "RPBE stresses of the perfect crystal, for its lattice, in the DFT code (1 atoms): 5 s on 16 vCPUs (AMD EPYC).", "RPBE single point, with a search for lower electronic states, in the DFT code, 10 runs (416 to 418 atoms): 79 to 99 s each on one H100.", "r²SCAN relaxations of forms, paths and saddles in the DFT code, 7 runs (107 to 108 atoms): 175 to 398 s each on 8 vCPUs (AMD EPYC 9755).", "PBEsol single point, with a search for lower electronic states, in the DFT code, 4 runs (107 to 108 atoms): 311 to 682 s each on 8 vCPUs (AMD EPYC, AMD EPYC 9755).", "RPBE single point, with a search for lower electronic states, in the DFT code, 4 runs (107 to 108 atoms): 339 to 788 s each on 8 vCPUs (AMD EPYC, AMD EPYC 9755).", "r²SCAN single point, with a search for lower electronic states, in the DFT code (108 atoms): 371 s on 16 vCPUs (AMD EPYC)."]}